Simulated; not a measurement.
{"formula": "SrFe12O19", "space_group": "P6_3/mmc", "property": "the electronic and static permittivities, Born charges and optical vibrations at Γ", "method": {"name": "the dielectric response, starting from the crystal as relaxed in r²SCAN+D3", "program": "our DFT code", "run_in": "r²SCAN+D3, with HSE06's ε∞", "as_run": ["Our DFT code calculated the vibrations at Γ and the Born charges in r²SCAN+D3, from the forces and the Berry phases with atoms moved, for the relaxed crystal, in its magnetic order. Perturbation theory here doesn't take that functional with spin, so the electronic permittivity is HSE06's, on the same structure. In our tests HSE06's electronic permittivity was 5% below the measured one in MnO, and 7 to 25% below PBEsol+U's in four oxides."], "by_quantity": ["birefringence: HSE06, on the structure from r²SCAN+D3, of the electrons alone, at long wavelengths; in size", "electronic permittivity: HSE06, on the structure from r²SCAN+D3", "refractive index: HSE06, on the structure from r²SCAN+D3, of the electrons alone, at long wavelengths"], "in_general": "Perturbation theory gives the electronic permittivity and, except in most magnets, the Born charges. Where it can't take the ground state's functional, another stands in. Harmonic vibrations give the ions' part. Against measurements, r²SCAN's electronic permittivity was typically 5% off (HSE06's 2%), at worst 31% high or 66% low, and the top frequency 3%. Across 120 crystals, r²SCAN's static permittivity was typically 4% off below 20, and 21% above. Our DFT code gives the electrons' response and force constants. A repeat uses VASP. Our own scripts take slopes where runs give only forces or Berry phases, impose symmetry and sum rules, find the modes, and apply Gonze and Lee's formulas."}, "notes": ["Our DFT code calculated the vibrations at Γ and the Born charges in r²SCAN+D3, from the forces and the Berry phases with atoms moved, for the relaxed crystal, in its magnetic order. Perturbation theory here doesn't take that functional with spin, so the electronic permittivity is HSE06's, on the same structure. In our tests HSE06's electronic permittivity was 5% below the measured one in MnO, and 7 to 25% below PBEsol+U's in four oxides."], "caution": "Some of these results are doubtful; see the notes after them.", "structure": {"cell": {"a": 5.847, "c": 22.905}, "sites": [["Sr", "2c", "1/3", "2/3", 0.25], ["Fe", "2a", 0, 0, 0], ["Fe", "2b", 0, 0, 0.25], ["Fe", "4f", "1/3", "2/3", 0.5268], ["Fe", "4f", "1/3", "2/3", 0.6909], ["Fe", "12k", 0.1689, 0.3378, 0.1092], ["O", "4e", 0, 0, 0.1526], ["O", "4f", "1/3", "2/3", 0.0554], ["O", "6h", 0.8181, 0.6362, 0.25], ["O", "12k", 0.1576, 0.3152, 0.5525], ["O", "12k", 0.4967, 0.9934, 0.1518]], "relaxed_in": "r²SCAN+D3", "starting_structure": "a measured one from the Crystallography Open Database"}, "values": {"electronic_permittivity": "5.57 (in HSE06, on the structure from r²SCAN+D3)", "static_permittivity": 24.6, "refractive_index": "2.361 (in HSE06, on the structure from r²SCAN+D3)", "birefringence": "0.133 (in HSE06, on the structure from r²SCAN+D3)", "lowest_optical_vibration_at_Γ_in_cm⁻¹": "47 (in r²SCAN+D3)", "highest_vibration_at_Γ_without_the_longitudinal_shift_in_cm⁻¹": "707 (in r²SCAN+D3)", "highest_vibration_at_Γ_with_the_longitudinal_shift_in_cm⁻¹": 739}, "notes_on_the_results": {"notes": ["Electronic permittivity ε∞, with the ions held: 5.78 in the plane of a and b and 5.16 along c, with a mean of 5.57. Well below the gap and above the vibrations, the mean gives a refractive index of 2.361, and the birefringence is 0.133, with the lower index for a field along c.", "Born charges in e, as means over directions, with their range over an element's sites: Sr +2.68, Fe +3.17 to +4.80, O −2.88 to −2.28.", "Static permittivity, with the ions free and the cell held: 23.3 in the plane of a and b and 27.0 along c, with a mean of 24.6. Of the 19.0 that the ions add to the mean, 3.06 comes from the vibration at 270 cm⁻¹ (kinetic energy 84% O and 16% Fe), 2.25 from that at 72 cm⁻¹ (86% Sr) and 2.10 from that at 288 cm⁻¹ (54% O and 46% Fe). The lowest vibration that adds 0.1 or more is at 69 cm⁻¹ (77% Fe and 22% Sr), and adds 1.59. The polar vibrations' mean frequency, weighted by what each adds and taken over inverse squares, is 135 cm⁻¹.", "Optical vibrations at Γ, without the longitudinal shift, run from 47 to 707 cm⁻¹, and number 189. The lowest one's kinetic energy is 70% Fe and 30% O, and the highest one's 99% O. With the field that a long polar wave brings, the highest frequency in any direction is 739 cm⁻¹, and that vibration's kinetic energy is 77% O and 22% Fe.", "For comparison, the crystal was relaxed again and calculated wholly in PBEsol, with a U of 3.5 eV on Fe, without dispersion forces. Its volume there is 1.5% larger. That gives a mean electronic permittivity of 7.79 and a static one of 29.6, with the lowest vibration at 44 cm⁻¹."], "on_the_method": {"caveats": ["D3's coefficients change steeply with this crystal's size, which may have given it a false cell, energy, modulus or magnetic order."]}}, "run_times": {"this_calculation": ["Our DFT code, r²SCAN+D3 finite-difference Γ-point phonons with their ground state (64 atoms, 54 k-points, spin-polarised): 2.0 h on 16 vCPUs (AMD EPYC).", "Our DFT code, r²SCAN+D3 single point with Berry-phase polarisation, 29 runs (64 atoms, 98 k-points, spin-polarised): 4.7 to 67 min each on 32 vCPUs, summing to 8.2 h.", "Our DFT code, HSE06 single point (64 atoms, 16 k-points, spin-polarised): 2.6 min on 16 vCPUs (AMD EPYC).", "Our DFT code, HSE06 DFPT permittivity and Born charges with their ground state (64 atoms, 16 k-points, spin-polarised): 9.6 h on 32 vCPUs (AMD EPYC).", "Our DFT code, PBEsol+U single point (64 atoms, 16 k-points, spin-polarised): 37 s on 4 vCPUs (AMD EPYC).", "Our DFT code, PBEsol+U single point (64 atoms, 98 k-points, spin-polarised): 78 s on 16 vCPUs (Intel Xeon).", "Our DFT code, PBEsol+U relaxation (64 atoms, 16 k-points, spin-polarised, 6 steps): 50 s on 16 vCPUs (Intel Xeon).", "Our DFT code, PBEsol+U single point with band energies, 3 runs (64 atoms, 98 k-points, spin-polarised): from 47 s (bands at 3 k-points) to 87 s (bands at 28 k-points) on 16 vCPUs, summing to 3.5 min.", "Our DFT code, PBEsol+U DFPT Γ-point phonons, permittivity and Born charges with their ground state (64 atoms, 54 k-points, 80-point k-mesh for the field's response in a reduced basis, spin-polarised): 1.8 h on 32 vCPUs (AMD EPYC).", "Together these used 658 vCPU-hours."]}}